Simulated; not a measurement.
{"material": "amorphous Ge₂Sc₂O₇ on Si", "family": "amorphous insulators on silicon, germanium and other cubic channels", "design": {"channel": "Si", "host": "Sc", "guest": "Ge", "share": 0.5, "nitrogen": 0}, "what": "one cell of amorphous Ge₂Sc₂O₇", "formula": "Sc20Ge20O70", "method": "Quenched from the melt with the learned potential PET-MAD, which also gave the vibrations, and relaxed with its cell in r²SCAN (our DFT code). The gap with vibrations is from one snapshot, so its difference from the gap at rest is noisy. A gap is at Γ. It passes over one filled level for every 20 anions, and up to as many empty ones that are spread over fewer than ten atoms. The optical permittivity is from r²SCAN in VASP.", "check_against_measurements": {"summary": "This method failed its check, against internal photoemission from one group on 12 channels and photoemission from seven groups on silicon. Between channels, a change in the insulator's conduction edge over the channel's valence edge was 0.68 eV off (root mean square), where 0.5 was allowed and predicting no change gives 0.70. A change of insulator was 0.69 eV off for electrons, against 0.64, and 0.87 for holes, against 0.92. Without silica, both were about twice as far off as predicting no change. Against internal photoemission, the conduction edges of insulators other than silica lay 0.5 eV too low on silicon, on average, and 0.5 eV too high on germanium. Barriers for holes were 0.7 eV too high on average, and Al₂O₃'s and HfO₂'s on silicon 0.9 to 2.3 eV too high. Nine of the alloy channels weren't compared, SiGe among them. The channel's gap, which the barrier for electrons subtracts, is unchecked, as are the density, the permittivity and the bonds.", "properties": {}}, "caveats": ["By our own rule, a cell is partly crystallised if its cations' strongest Bragg peak is over half a perfect crystal's. Glassy ones have 0.15 to 0.4 of it, and some lie between.", "The hybrid's gaps of these glasses can miss those of real films by about 2 eV either way. Silica's is 9.9 eV against a measured 8.9 (Afanas'ev and Stesmans, 2000)."], "quench_ps": 14.1, "partly_crystallised": false, "density_g_cm3": 3.812, "optical_permittivity_zz": 3.262, "gap_ev": {"r2scan": 3.908, "hse06": 5.031, "dielectric_dependent_pbe0": 6.35, "dielectric_dependent_pbe0_with_vibrations": 5.919}, "cations": {"Ge": {"anions_around": 4.25, "median_bond_angstrom": 1.771}, "Sc": {"anions_around": 5.95, "median_bond_angstrom": 2.123}}, "largest_force_left_ev_angstrom": 0.031, "structure_from_learned_potential": {"lattice_angstrom": [[11.511, 0.0, 0.0], [0.0, 11.511, 0.0], [0.0, 0.0, 11.511]], "sites_fractional": [["Ge", 0.1349, 0.4566, 0.5528], ["O", 0.3957, 0.7351, 0.7109], ["O", 0.5581, 0.7036, 0.3917], ["Ge", 0.9506, 0.2089, 0.1544], ["O", 0.3637, 0.6733, 0.9554], ["O", 0.7377, 0.5962, 0.4916], ["O", 0.435, 0.5166, 0.6327], ["Sc", 0.467, 0.1112, 0.6104], ["O", 0.1462, 0.1568, 0.384], ["O", 0.2242, 0.3687, 0.6438], ["O", 0.0404, 0.4952, 0.6668], ["O", 0.6696, 0.7338, 0.6237], ["O", 0.3563, 0.412, 0.3795], ["O", 0.5972, 0.5642, 0.815], ["Sc", 0.4229, 0.5906, 0.8199], ["Ge", 0.3886, 0.3187, 0.1108], ["Sc", 0.1557, 0.6862, 0.9746], ["O", 0.1871, 0.082, 0.8771], ["Ge", 0.6982, 0.7453, 0.4551], ["Sc", 0.9722, 0.4395, 0.3166], ["O", 0.2992, 0.0389, 0.535], ["Ge", 0.4624, 0.8675, 0.7542], ["Ge", 0.8012, 0.0605, 0.9718], ["O", 0.8023, 0.7459, 0.8362], ["Sc", 0.1405, 0.9595, 0.5696], ["O", 0.6108, 0.1498, 0.714], ["O", 0.6768, 0.3087, 0.356], ["O", 0.3476, 0.4605, 0.0632], ["O", 0.2285, 0.6291, 0.1325], ["Sc", 0.4085, 0.5515, 0.4522], ["Sc", 0.6169, 0.5552, 0.6273], ["O", 0.5885, 0.8337, 0.83], ["O", 0.4825, 0.9341, 0.3261], ["O", 0.9055, 0.2366, 0.3051], ["Ge", 0.3773, 0.367, 0.6738], ["Ge", 0.8348, 0.7742, 0.9831], ["O", 0.0391, 0.0899, 0.162], ["Sc", 0.1721, 0.4514, 0.1174], ["O", 0.4929, 0.9438, 0.6322], ["O", 0.7123, 0.0689, 0.2934], ["O", 0.8182, 0.1516, 0.5065], ["Sc", 0.9233, 0.5106, 0.0127], ["Ge", 0.7122, 0.4649, 0.3988], ["O", 0.7103, 0.4278, 0.6853], ["O", 0.5588, 0.1209, 0.4596], ["Ge", 0.9285, 0.6874, 0.2939], ["Ge", 0.6751, 0.5851, 0.1263], ["Sc", 0.5567, 0.1853, 0.8762], ["Sc", 0.7744, 0.1152, 0.6815], ["O", 0.4267, 0.7643, 0.1663], ["Ge", 0.7694, 0.1899, 0.3682], ["O", 0.5267, 0.5658, 0.1298], ["O", 0.9621, 0.6891, 0.9915], ["Sc", 0.2271, 0.7188, 0.6573], ["Sc", 0.4955, 0.292, 0.3812], ["Ge", 0.4512, 0.7856, 0.3121], ["O", 0.0954, 0.5063, 0.9659], ["Sc", 0.1597, 0.7015, 0.3802], ["O", 0.2291, 0.943, 0.3188], ["O", 0.6546, 0.0673, 0.9473], ["O", 0.741, 0.5038, 0.0141], ["O", 0.6838, 0.8983, 0.4683], ["O", 0.0389, 0.7925, 0.2705], ["O", 0.8488, 0.4149, 0.4563], ["O", 0.3787, 0.2087, 0.7594], ["O", 0.3813, 0.9502, 0.856], ["O", 0.3393, 0.7048, 0.3802], ["O", 0.8618, 0.4568, 0.8433], ["O", 0.2227, 0.5759, 0.5178], ["O", 0.0756, 0.1001, 0.6485], ["O", 0.8056, 0.7605, 0.341], ["O", 0.0735, 0.3531, 0.4619], ["Sc", 0.027, 0.1749, 0.7902], ["O", 0.3469, 0.4286, 0.816], ["O", 0.9344, 0.5723, 0.1902], ["Sc", 0.0026, 0.1707, 0.5036], ["Sc", 0.0605, 0.9724, 0.2887], ["O", 0.6284, 0.3316, 0.8949], ["O", 0.1666, 0.8552, 0.9707], ["O", 0.8546, 0.9226, 0.0136], ["O", 0.2434, 0.2907, 0.1578], ["O", 0.7806, 0.9481, 0.6935], ["O", 0.1869, 0.8801, 0.7264], ["O", 0.9887, 0.3566, 0.1266], ["O", 0.7266, 0.5247, 0.2582], ["O", 0.0119, 0.9998, 0.4517], ["O", 0.4438, 0.2866, 0.5652], ["O", 0.8774, 0.1075, 0.8451], ["Ge", 0.2784, 0.0688, 0.3871], ["Ge", 0.7126, 0.825, 0.7409], ["O", 0.0044, 0.604, 0.401], ["O", 0.1514, 0.2913, 0.8682], ["O", 0.1399, 0.4564, 0.2828], ["O", 0.3908, 0.2218, 0.9839], ["Ge", 0.3858, 0.6278, 0.0987], ["O", 0.8295, 0.174, 0.0712], ["Ge", 0.2792, 0.2078, 0.8771], ["Ge", 0.6092, 0.9983, 0.3853], ["Sc", 0.1598, 0.4618, 0.8077], ["Ge", 0.2296, 0.934, 0.8637], ["O", 0.9239, 0.2587, 0.6734], ["O", 0.145, 0.7915, 0.522], ["O", 0.5684, 0.4655, 0.4582], ["O", 0.7338, 0.7246, 0.0916], ["Ge", 0.7049, 0.4548, 0.8555], ["O", 0.3635, 0.1802, 0.3355], ["O", 0.5038, 0.3045, 0.1996], ["Sc", 0.2234, 0.3086, 0.3337], ["Sc", 0.8777, 0.4192, 0.6474], ["O", 0.1983, 0.6309, 0.8008]]}, "structure_after_r2scan": {"lattice_angstrom": [[11.744, -0.288, -0.155], [-0.288, 11.48, -0.096], [-0.155, -0.096, 11.225]], "sites_fractional": [["Ge", 0.1467, 0.4485, 0.5731], ["O", 0.375, 0.729, 0.7194], ["O", 0.5558, 0.7023, 0.3985], ["Ge", 0.9581, 0.2079, 0.1673], ["O", 0.3246, 0.638, 0.9343], ["O", 0.7457, 0.602, 0.4627], ["O", 0.4623, 0.5207, 0.626], ["Sc", 0.465, 0.1096, 0.6039], ["O", 0.1435, 0.1803, 0.4043], ["O", 0.2589, 0.3523, 0.5702], ["O", 0.0749, 0.4635, 0.705], ["O", 0.6843, 0.7262, 0.6153], ["O", 0.3803, 0.4262, 0.3604], ["O", 0.6249, 0.5532, 0.7982], ["Sc", 0.4606, 0.5991, 0.822], ["Ge", 0.3746, 0.3121, 0.1208], ["Sc", 0.1368, 0.7026, 0.9933], ["O", 0.1929, 0.0889, 0.8769], ["Ge", 0.7021, 0.7503, 0.4487], ["Sc", 0.9717, 0.4362, 0.3362], ["O", 0.2921, 0.0446, 0.5373], ["Ge", 0.4515, 0.8635, 0.7474], ["Ge", 0.8037, 0.0612, 0.9799], ["O", 0.801, 0.7549, 0.8384], ["Sc", 0.1376, 0.9594, 0.5699], ["O", 0.6017, 0.1398, 0.7197], ["O", 0.6789, 0.3061, 0.3261], ["O", 0.3371, 0.4555, 0.0754], ["O", 0.2334, 0.6352, 0.1442], ["Sc", 0.4287, 0.5613, 0.4511], ["Sc", 0.6436, 0.54, 0.6121], ["O", 0.5719, 0.8019, 0.8164], ["O", 0.4864, 0.9243, 0.3032], ["O", 0.9095, 0.2281, 0.3182], ["Ge", 0.3906, 0.3708, 0.6594], ["Ge", 0.8306, 0.7782, 0.9909], ["O", 0.0384, 0.0887, 0.1657], ["Sc", 0.1703, 0.4574, 0.1444], ["O", 0.482, 0.9371, 0.6224], ["O", 0.7076, 0.0677, 0.2833], ["O", 0.8063, 0.151, 0.5067], ["Sc", 0.9211, 0.5099, 0.0255], ["Ge", 0.7095, 0.4696, 0.3681], ["O", 0.7386, 0.4179, 0.6757], ["O", 0.5561, 0.1171, 0.4507], ["Ge", 0.9229, 0.683, 0.3109], ["Ge", 0.6542, 0.5872, 0.09], ["Sc", 0.5591, 0.1777, 0.8853], ["Sc", 0.7652, 0.1198, 0.688], ["O", 0.4594, 0.7184, 0.1662], ["Ge", 0.7654, 0.192, 0.3632], ["O", 0.5202, 0.576, 0.0137], ["O", 0.9514, 0.6938, 0.0122], ["Sc", 0.2059, 0.7211, 0.6706], ["Sc", 0.5054, 0.2937, 0.3769], ["Ge", 0.4532, 0.7755, 0.3096], ["O", 0.0918, 0.5135, 0.9944], ["Sc", 0.1617, 0.6808, 0.384], ["O", 0.2169, 0.9617, 0.3082], ["O", 0.6595, 0.062, 0.9514], ["O", 0.7457, 0.5047, 0.0052], ["O", 0.6777, 0.9007, 0.4636], ["O", 0.0422, 0.7722, 0.2667], ["O", 0.8352, 0.4165, 0.4399], ["O", 0.3765, 0.2211, 0.7494], ["O", 0.3886, 0.9564, 0.8549], ["O", 0.3401, 0.7039, 0.3811], ["O", 0.8777, 0.4495, 0.8496], ["O", 0.2196, 0.5799, 0.5403], ["O", 0.0701, 0.0985, 0.6511], ["O", 0.8161, 0.7778, 0.3433], ["O", 0.0369, 0.3654, 0.4976], ["Sc", 0.0275, 0.1766, 0.7953], ["O", 0.3482, 0.4478, 0.7919], ["O", 0.9018, 0.5577, 0.2142], ["Sc", 0.9932, 0.1641, 0.504], ["Sc", 0.0513, 0.9547, 0.2776], ["O", 0.6444, 0.3211, 0.8861], ["O", 0.1861, 0.8682, 0.9876], ["O", 0.8563, 0.9268, 0.0292], ["O", 0.2354, 0.2945, 0.1771], ["O", 0.7584, 0.9527, 0.7016], ["O", 0.187, 0.8897, 0.7309], ["O", 0.9982, 0.3585, 0.1497], ["O", 0.6558, 0.5337, 0.2346], ["O", 0.0122, 0.9971, 0.442], ["O", 0.4722, 0.2889, 0.5653], ["O", 0.8792, 0.1062, 0.8527], ["Ge", 0.2603, 0.0847, 0.3903], ["Ge", 0.7042, 0.8198, 0.7419], ["O", 0.9981, 0.6054, 0.421], ["O", 0.1613, 0.3042, 0.8612], ["O", 0.1471, 0.4717, 0.3189], ["O", 0.3841, 0.2281, 0.9836], ["Ge", 0.3761, 0.613, 0.08], ["O", 0.835, 0.1793, 0.0803], ["Ge", 0.28, 0.219, 0.8667], ["Ge", 0.6066, 0.9965, 0.3752], ["Sc", 0.1859, 0.4929, 0.8497], ["Ge", 0.238, 0.9435, 0.87], ["O", 0.9194, 0.2475, 0.6789], ["O", 0.1473, 0.7921, 0.5184], ["O", 0.5816, 0.4588, 0.4503], ["O", 0.7195, 0.7291, 0.0836], ["Ge", 0.7236, 0.4449, 0.8447], ["O", 0.3572, 0.1926, 0.3489], ["O", 0.4998, 0.2972, 0.1921], ["Sc", 0.2386, 0.3253, 0.3626], ["Sc", 0.9041, 0.4095, 0.6464], ["O", 0.1398, 0.6588, 0.8164]]}, "run_times": ["r²SCAN and HSE06 on the channel's crystal in our DFT code (8 atoms): 26 s on 16 vCPUs (Intel Xeon).", "melt, quench and vibrations of the glass with PET-MAD, 6 runs (110 atoms): 2,510 to 2,590 s each on 4 vCPUs (AMD EPYC).", "r²SCAN relaxation of the glass in our DFT code, 6 runs (110 atoms): 174 to 908 s each on 16 vCPUs (AMD EPYC, Intel Xeon).", "levels of the glass in our DFT code, once with HSE06 and twice with dielectric-dependent PBE0, 6 runs (110 atoms): 329 to 1,428 s each on 16 vCPUs (AMD EPYC).", "melt and quench of the insulator on the channel with PET-MAD, 10 runs (225 atoms): 663 to 1,598 s each on 16 vCPUs (AMD EPYC, Intel Xeon).", "r²SCAN relaxation of the stack in our DFT code, 10 runs (225 atoms): 135 to 292 s each on 16 vCPUs (AMD EPYC, Intel Xeon)."]}